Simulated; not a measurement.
{"formula": "KNpF6", "space_group": "Fm-3m", "property": "relaxed structure and formation energy", "method": {"name": "r²SCAN", "program": "dft", "known_error": "On compounds of Pa to Cm in our tests, with or without rVV10, it missed over 50 measured formation enthalpies by 0.07 to 0.08 eV per atom and 147 volumes by 2.2% on average."}, "notes": ["A learned potential took the relaxation's first steps, and DFT finished it. No distortion of lower symmetry was looked for, except any that an order of spins or orbitals brings, so the crystal may be unstable against one.", "The values with spin–orbit coupling rest on a further run, with no atom moved and the spins started along c. All the others leave it out. With Pa to Cm we haven't tested the coupling's effect on the formation energy against measurement, and it can differ much between functionals and between programs.", "The hull is built from a list of measured and predicted phases of these elements, in the same method. Most of those were relaxed by a learned potential and then loosely by DFT, which in a few left the potential's cell as it was.", "In our tests the cohesive energies of Th to Cm missed by up to 1 eV per atom.", "The formation energy is relative to bcc K, α-Np and F₂ molecules.", "A partly filled 5f shell has several states in r²SCAN, and a calculation can end in one that is up to 0.1 eV per atom above the lowest, with another gap and another ranking of the magnetic orders.", "The moments on neptunium are the spins alone, without the orbital moment, which opposes the spin and is usually as large or larger. The real moments on neptunium, and their order, may be quite different, or they may vanish.", "Neptunium has no stable isotope, so this crystal is radioactive.", "With spin–orbit coupling a gap in r²SCAN is usually too narrow, so it needn't be nearer the real one than the gap without.", "r²SCAN can choose the wrong magnetic order, or give one to a crystal that really has none."], "caution": "Some of these results are doubtful; see the notes after them.", "structure": {"cell": {"a": 9.419}, "sites": [["K", "4a", 0, 0, 0], ["Np", "4b", 0.5, 0.5, 0.5], ["F", "24e", 0.2804, 0, 0]], "relaxed_in": "r²SCAN", "before_relaxation": {"source": "a calculated one, made by putting other elements into a structure from the Materials Project or the Crystallography Open Database and relaxing it with the learned potential PET-OMat", "space_group": "Fm-3m", "cell": {"a": 9.502}, "sites": [["K", "4a", 0, 0, 0], ["Np", "4b", 0.5, 0.5, 0.5], ["F", "24e", 0.2813, 0, 0]]}}, "values": {"formation_energy_eV_per_atom": -3.518, "energy_above_hull_meV_per_atom": 5, "cohesive_energy_eV_per_atom": 4.83, "band_gap_eV": 1.33, "gap_is_direct": true, "least_direct_gap_eV": 1.33, "density_g_per_cm3": 3.1, "volume_Å3_per_atom": 26.11, "magnetic_order": "ferromagnetic", "kind_of_order_is_decided_in_this_method": false, "net_moment_μB_per_formula_unit": 2.0, "formation_energy_with_spin_orbit_eV_per_atom": -3.541, "band_gap_with_spin_orbit_eV": 1.15, "dimensions_of_bonding": 3, "is_polar": false, "nearest_neighbours_Å": {"Np–F": 2.07, "K–F": 2.64}, "neighbours": {"K": "6 F at 2.64 Å [KF₆ octahedron]", "Np": "6 F at 2.07 Å [NpF₆ octahedron]", "F": "1 Np at 2.07 Å and 1 K at 2.64 Å"}, "lowest_mixture_of_other_formulas": [{"formula": "K2NpF7", "space_group": "P2_1/c", "share_of_atoms": 0.536, "formation_energy_eV_per_atom": -3.473, "structure_is_by_analogy": true}, {"formula": "NpF6", "space_group": "Pnma", "share_of_atoms": 0.25, "formation_energy_eV_per_atom": -3.303, "structure_is_from": "the Materials Project"}, {"formula": "KNp2F9", "space_group": "Pnma", "share_of_atoms": 0.214, "formation_energy_eV_per_atom": -3.905, "structure_is_from": "the Materials Project"}], "energy_above_that_mixture_meV_per_atom": 5}, "notes_on_the_results": {"notes": ["The lowest orders that were compared lie within 1 meV per magnetic atom of each other, so in this method the crystal would order only below about 10 K, if at all, unless other pairs of spins couple more strongly.", "Another structure of this formula, one from Alexandria in space group P-31c, lies 1 meV per atom above the crystal, which counts as a tie, and its volume is about 11% smaller.", "The magnetic order is undecided, since the lowest states are too close to rank with confidence.", "A distortion to a lower symmetry strains the crystal by up to 2.6%, which is averaged out in the structure that is given.", "The band gap is direct, at L. Both edges of the gap belong to the majority spin. r²SCAN puts the filled 5f levels of neptunium too high and the empty ones too low, so the real gap may be much wider than r²SCAN's, as it was by 1.5 to 2 eV in our tests of three dioxides."]}, "run_times": {"relaxation_and_ground_state": ["r²SCAN single point, 17 runs: from 7 s (8 atoms, 5×5×5 k-mesh, light settings) to 73 s (16 atoms, 64 k-points, spin-polarised, light settings) on 4 vCPUs (Intel Xeon), summing to 7.8 min.", "r²SCAN single point, 15 runs (spin-polarised): from 7 s (8 atoms, 108 k-points, light settings) to 5.6 min (16 atoms, 256 k-points) on 16 vCPUs (Intel Xeon), summing to 21 min.", "r²SCAN relaxation, 5 runs (spin-polarised): from 15 s (8 atoms, 6×6×6 k-mesh, 4 steps) to 6.4 min (16 atoms, 108 k-points, 5 steps) on 16 vCPUs (Intel Xeon), summing to 9.8 min.", "r²SCAN relaxation (8 atoms, 50 k-points, spin-polarised, 11 steps): 2.4 min on 4 vCPUs (Intel Xeon).", "r²SCAN relaxation (16 atoms, 256 k-points, spin-polarised, 4 steps): 4.6 min on 32 vCPUs (Intel Xeon).", "r²SCAN single point with band energies (8 atoms, 6×6×6 k-mesh, bands at 50 k-points, spin-polarised): 15 s on 16 vCPUs (Intel Xeon).", "r²SCAN single point with band energies, 2 runs (8 atoms, spin-polarised): 15 s (3×3×3 k-mesh, bands at 10 k-points) and 32 s (6×6×6 k-mesh, bands at 27 k-points) on 4 vCPUs (Intel Xeon).", "r²SCAN+SOC single point with band energies (8 atoms, 3×3×3 k-mesh, bands at 10 k-points): 1.9 min on 4 vCPUs (Intel Xeon).", "r²SCAN+SOC single point with band energies (8 atoms, 3×3×3 k-mesh, with a search for the band edges over many further k-points): 2.3 min on 16 vCPUs (Intel Xeon).", "Together these used 12 vCPU-hours."]}}